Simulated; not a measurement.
{"formula": "Ni5AlSe8", "space_group": "F-43m", "property": "electric field gradients and quadrupole couplings", "method": {"name": "r²SCAN", "program": "our DFT code", "known_error": "In our tests on 74 crystals, none a known magnet or with a U, 83 quadrupole couplings lay typically 10% from the measured ones, but small ones can be far off, and in four salts with nearly degenerate d orbitals Fe's Mössbauer splittings were mostly 1.6 to 3 times too large."}, "notes": ["The gradients are for atoms at rest. Vzz is the tensor's principal value of largest size. A coupling is the size of eQVzz/h, for the isotope's tabulated quadrupole moment Q (Stone, IAEA, INDC(NDS)-0833, 2021). A site's number counts its element's sites in the structure's order.", "The gradients are those of the magnetic state, whose order, uneven filling of the orbitals or slight distortion can give a site a gradient or an asymmetry that the structure's symmetry forbids. Where it makes a site's atoms differ, the largest is given. An NQR line leaves out the hyperfine field of that order, which would split it.", "The remaining notes are on the crystal's structure and ground state.", "Without a U, r²SCAN can turn an insulating sulfide or selenide with moments into a metal, as r²SCAN did GaV₄S₈ in our tests, though most such metals had no gap in HSE06 either.", "r²SCAN can give a metal moments that are too large, or that the real one lacks, and can choose the wrong order."], "caution": "Some of these results are doubtful; see the notes after them.", "values": {"sites": {"Al": {"Vzz_1e21_V_per_m2": 0.0}, "Ni1": {"Vzz_1e21_V_per_m2": 0.0}, "Ni2": {"Vzz_1e21_V_per_m2": -1.73, "asymmetry": 0.0, "Vzz_axis": "along ⟨111⟩", "isotope": "61Ni", "quadrupole_coupling_size_MHz": 6.77, "highest_NQR_line_MHz": 3.38}, "Se1": {"Vzz_1e21_V_per_m2": 2.13, "asymmetry": 0.0}, "Se2": {"Vzz_1e21_V_per_m2": 4.19, "asymmetry": 0.0}}}, "structure": {"cell": {"a": 10.172}, "sites": [["Al", "4a", 0, 0, 0], ["Ni", "4c", 0.25, 0.25, 0.25], ["Ni", "16e", 0.6227, 0.6227, 0.6227], ["Se", "16e", 0.3833, 0.3833, 0.3833], ["Se", "16e", 0.8644, 0.8644, 0.8644]], "relaxed_in": "r²SCAN", "starting_structure": "a guess, made by putting other elements into a known structure and scaling its cell"}, "ground_state": {"method": "r²SCAN", "program": "our DFT code", "energy_above_hull_meV_per_atom": 41, "magnetic_order": "ferrimagnetic"}, "notes_on_the_results": {"notes": ["By Löwdin's projections, Ni2's d orbitals hold 8.62 electrons, and dxy + dx²−y² − (dxz + dyz)/2 − dz² is −0.04, with z along the axis of Vzz. These counts move charge from anions to cations, so they compare only between sites with like neighbours, and to about 0.03 electron. A positive imbalance makes Vzz more positive, but uneven p orbitals, which aren't counted, often outweigh it.", "The gradient at Ni2 is less sure than the known error says. In our repeats of gradients over 0.3 × 10²¹ V/m² that passed our other checks, our DFT code's and VASP's sizes differed by over a quarter at 17 of 48 sites of Ni and 12 of 44 of Ir, against 4% of all others.", "At Se1 and Se2, a coarser mesh of k-points may change the gradient by up to a quarter, or by 0.04 × 10²¹ V/m² where it is small."]}, "run_times": {"this_property": ["Our DFT code, r²SCAN single point with electric field gradients (14 atoms, 9×9×9 k-mesh, spin-polarised): 90 s on 16 vCPUs (Intel Xeon).", "Our DFT code, r²SCAN single point with electric field gradients (14 atoms, 7×7×7 k-mesh, spin-polarised): 3.2 min on 4 vCPUs (Intel Xeon).", "Our DFT code, r²SCAN single point (14 atoms, 7×7×7 k-mesh, spin-polarised): 3.2 min on 4 vCPUs (Intel Xeon).", "Together these used 49 vCPU-minutes."]}}